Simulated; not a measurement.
{"material": "amorphous Ca₀.₆Ti₀.₄O₁.₄ on 4H-SiC", "family": "amorphous insulators on GaN and silicon carbide", "design": {"channel": "4H-SiC", "host": "Ca", "guest": "Ti", "share": 0.4, "nitrogen": 0}, "what": "one periodic stack of amorphous Ca₀.₆Ti₀.₄O₁.₄ and 4H-SiC(0001), with two interfaces", "formula": "Ca25Ti17C120H24O71Si120", "method": "Quenched from the melt with the learned potential PET-MAD, and partly relaxed in r²SCAN with the channel's inner planes held. The barriers use this stack's line-up, HSE06 edges for the channel, and dielectric-dependent PBE0 edges for the vibrating glass. The channel is two mirrored halves, whose backs are capped with hydrogen and face each other across a gap.", "check_against_measurements": {"summary": "Barriers for holes were compared with 18 photoemission values from three groups, mostly of simple oxides on GaN. A change of insulator within one group's values was 0.63 eV off, against 1.03 eV for predicting no change, but among the metal oxides alone it was hardly better than predicting no change. Barriers for electrons failed the same check (1.6 eV off, no better than no change), and oxynitrides, the interface's own dipole and the other properties are unchecked.", "properties": {"barrier for holes": {"bar": "missed, with an error in a change of 0.63 eV, where 0.5 was allowed and predicting no change gives 1.03", "least_change_taken_as_resolved": "0.65 eV"}}, "failed": {"barrier for electrons": "an error in a change of 1.63 eV, against a bar of 0.50 and 1.60 for predicting no change"}}, "known_limit": "Against 12 measured cases on GaN and SiC, ten of this method's conduction edges were within about 0.8 eV, as often high as low. MgO's was about 3 eV too low, and that of an oxide of Al and Ti 1.5 eV too high. So a change in the barrier for electrons between insulators was no better than predicting none.", "caveats": ["By our own rule, a cell is partly crystallised if its cations' strongest Bragg peak is over half a perfect crystal's. Glassy ones have 0.15 to 0.4 of it, and some lie between.", "The hybrid's gaps of these glasses can miss those of real films by about 2 eV either way. Silica's is 9.9 eV against a measured 8.9 (Afanas'ev and Stesmans, 2000), and MgO's barriers on GaN are 2.3 eV for holes and 0.1 for electrons, against a measured 1.2 and 2.8 (Supardan and colleagues, 2019)."], "quench_ps": 13.8, "partly_crystallised": false, "strongest_bragg_peak_of_the_cations": 0.215, "barriers_ev": {"electrons": -0.797, "holes": 3.62}, "r2scan_gap_at_one_k_point_ev": 0.645, "largest_force_left_ev_angstrom": 0.124, "structure_from_learned_potential": {"lattice_angstrom": [[9.228, 5.328, 0.0], [-9.228, 5.328, 0.0], [0.0, 0.0, 47.693]], "sites_fractional": [["Si", 0.0, 0.5, 0.5754], ["Si", 0.1638, 0.8321, 0.5767], ["Si", 0.0011, 0.006, 0.5759], ["Si", 0.1671, 0.3362, 0.5762], ["Si", 0.3366, 0.6717, 0.5738], ["Si", 0.3304, 0.166, 0.5756], ["Si", 0.5027, 0.5061, 0.5741], ["Si", 0.6695, 0.8377, 0.5733], ["Si", 0.498, 0.0019, 0.5746], ["Si", 0.6695, 0.3361, 0.5746], ["Si", 0.8336, 0.6681, 0.5751], ["Si", 0.8292, 0.1682, 0.5739], ["C", 0.1674, 0.6673, 0.5621], ["C", 0.3311, 0.9996, 0.5619], ["C", 0.1673, 0.1706, 0.5618], ["C", 0.3343, 0.5027, 0.5617], ["C", 0.5017, 0.8374, 0.5611], ["C", 0.5007, 0.3364, 0.5627], ["C", 0.668, 0.6696, 0.5609], ["C", 0.834, 0.0033, 0.5611], ["C", 0.6633, 0.1679, 0.5607], ["C", 0.8348, 0.502, 0.5614], ["C", 0.9999, 0.8364, 0.5623], ["C", 1.0, 0.3341, 0.5618], ["Si", 0.1665, 0.6668, 0.5223], ["Si", 0.3325, 0.9997, 0.5224], ["Si", 0.1665, 0.1672, 0.5224], ["Si", 0.3331, 0.5, 0.522], ["Si", 0.5002, 0.8343, 0.5216], ["Si", 0.5, 0.3338, 0.5224], ["Si", 0.6671, 0.6671, 0.5216], ["Si", 0.8338, 0.0006, 0.5218], ["Si", 0.6658, 0.1669, 0.5216], ["Si", 0.8338, 0.5003, 0.522], ["Si", 0.0003, 0.8341, 0.5226], ["Si", 0.0002, 0.3334, 0.5222], ["C", 0.1667, 0.5, 0.5087], ["C", 0.3333, 0.8333, 0.5087], ["C", 0.1667, 1.0, 0.5087], ["C", 0.3333, 0.3333, 0.5087], ["C", 0.5, 0.6667, 0.5087], ["C", 0.5, 0.1667, 0.5087], ["C", 0.6667, 0.5, 0.5087], ["C", 0.8333, 0.8333, 0.5087], ["C", 0.6667, 1.0, 0.5087], ["C", 0.8333, 0.3333, 0.5087], ["C", 0.0, 0.6667, 0.5087], ["C", 0.0, 0.1667, 0.5087], ["Si", 0.1667, 0.5, 0.469], ["Si", 0.3333, 0.8333, 0.469], ["Si", 0.1667, 1.0, 0.469], ["Si", 0.3333, 0.3333, 0.469], ["Si", 0.5, 0.6667, 0.469], ["Si", 0.5, 0.1667, 0.469], ["Si", 0.6667, 0.5, 0.469], ["Si", 0.8333, 0.8333, 0.469], ["Si", 0.6667, 1.0, 0.469], ["Si", 0.8333, 0.3333, 0.469], ["Si", 0.0, 0.6667, 0.469], ["Si", 0.0, 0.1667, 0.469], ["C", 0.1667, 0.6667, 0.4558], ["C", 0.3333, 0.0, 0.4558], ["C", 0.1667, 0.1667, 0.4558], ["C", 0.3333, 0.5, 0.4558], ["C", 0.5, 0.8333, 0.4558], ["C", 0.5, 0.3333, 0.4558], ["C", 0.6667, 0.6667, 0.4558], ["C", 0.8333, 0.0, 0.4558], ["C", 0.6667, 0.1667, 0.4558], ["C", 0.8333, 0.5, 0.4558], ["C", 0.0, 0.8333, 0.4558], ["C", 0.0, 0.3333, 0.4558], ["Si", 0.1667, 0.6667, 0.4162], ["Si", 0.3333, 0.0, 0.4162], ["Si", 0.1667, 0.1667, 0.4162], ["Si", 0.3333, 0.5, 0.4162], ["Si", 0.5, 0.8333, 0.4162], ["Si", 0.5, 0.3333, 0.4162], ["Si", 0.6667, 0.6667, 0.4162], ["Si", 0.8333, 0.0, 0.4162], ["Si", 0.6667, 0.1667, 0.4162], ["Si", 0.8333, 0.5, 0.4162], ["Si", 0.0, 0.8333, 0.4162], ["Si", 0.0, 0.3333, 0.4162], ["C", 1.0, 0.5, 0.4031], ["C", 0.1667, 0.8333, 0.4031], ["C", 0.0, 0.0, 0.4031], ["C", 0.1667, 0.3333, 0.4031], ["C", 0.3333, 0.6667, 0.4031], ["C", 0.3333, 0.1667, 0.4031], ["C", 0.5, 0.5, 0.4031], ["C", 0.6667, 0.8333, 0.4031], ["C", 0.5, 1.0, 0.4031], ["C", 0.6667, 0.3333, 0.4031], ["C", 0.8333, 0.6667, 0.4031], ["C", 0.8333, 0.1667, 0.4031], ["Si", 1.0, 0.5, 0.3634], ["Si", 0.1667, 0.8333, 0.3634], ["Si", 0.0, 0.0, 0.3634], ["Si", 0.1667, 0.3333, 0.3634], ["Si", 0.3333, 0.6667, 0.3634], ["Si", 0.3333, 0.1667, 0.3634], ["Si", 0.5, 0.5, 0.3634], ["Si", 0.6667, 0.8333, 0.3634], ["Si", 0.5, 1.0, 0.3634], ["Si", 0.6667, 0.3333, 0.3634], ["Si", 0.8333, 0.6667, 0.3634], ["Si", 0.8333, 0.1667, 0.3634], ["C", 0.1667, 0.6667, 0.3502], ["C", 0.3333, 0.0, 0.3502], ["C", 0.1667, 0.1667, 0.3502], ["C", 0.3333, 0.5, 0.3502], ["C", 0.5, 0.8333, 0.3502], ["C", 0.5, 0.3333, 0.3502], ["C", 0.6667, 0.6667, 0.3502], ["C", 0.8333, 0.0, 0.3502], ["C", 0.6667, 0.1667, 0.3502], ["C", 0.8333, 0.5, 0.3502], ["C", 0.0, 0.8333, 0.3502], ["C", 0.0, 0.3333, 0.3502], ["H", 0.1667, 0.6667, 0.3278], ["H", 0.3333, 0.0, 0.3278], ["H", 0.1667, 0.1667, 0.3278], ["H", 0.3333, 0.5, 0.3278], ["H", 0.5, 0.8333, 0.3278], ["H", 0.5, 0.3333, 0.3278], ["H", 0.6667, 0.6667, 0.3278], ["H", 0.8333, 0.0, 0.3278], ["H", 0.6667, 0.1667, 0.3278], ["H", 0.8333, 0.5, 0.3278], ["H", 0.0, 0.8333, 0.3278], ["H", 0.0, 0.3333, 0.3278], ["Si", 0.0047, 0.4998, 0.9989], ["Si", 0.1641, 0.832, 0.9989], ["Si", 0.9972, 0.001, 0.9993], ["Si", 0.1705, 0.3344, 0.001], ["Si", 0.3377, 0.6671, 0.0023], ["Si", 0.336, 0.1689, 0.9999], ["Si", 0.5024, 0.5002, 0.9995], ["Si", 0.667, 0.8355, 0.9991], ["Si", 0.4926, 0.9964, 0.9985], ["Si", 0.6709, 0.3353, 0.998], ["Si", 0.8343, 0.6692, 0.9984], ["Si", 0.8325, 0.1664, 0.9995], ["C", 0.1687, 0.6674, 0.0128], ["C", 0.3302, 0.9993, 0.0129], ["C", 0.1674, 0.1669, 0.0129], ["C", 0.3361, 0.4993, 0.0141], ["C", 0.5012, 0.8354, 0.0135], ["C", 0.5038, 0.335, 0.0126], ["C", 0.6671, 0.6675, 0.0124], ["C", 0.8326, 0.0007, 0.0134], ["C", 0.6637, 0.1655, 0.012], ["C", 0.8369, 0.5019, 0.012], ["C", 0.9994, 0.8342, 0.0127], ["C", 0.0021, 0.3331, 0.0129], ["Si", 0.1666, 0.667, 0.0526], ["Si", 0.3328, 0.9998, 0.0524], ["Si", 0.1665, 0.1664, 0.0526], ["Si", 0.334, 0.4997, 0.0532], ["Si", 0.5007, 0.8344, 0.0528], ["Si", 0.5012, 0.3338, 0.0524], ["Si", 0.6669, 0.6668, 0.0522], ["Si", 0.833, 0.9999, 0.0525], ["Si", 0.6657, 0.1664, 0.0519], ["Si", 0.8339, 0.5003, 0.052], ["Si", 0.9997, 0.8334, 0.0522], ["Si", 0.0002, 0.3332, 0.0526], ["C", 0.1667, 0.5, 0.0659], ["C", 0.3333, 0.8333, 0.0659], ["C", 0.1667, 1.0, 0.0659], ["C", 0.3333, 0.3333, 0.0659], ["C", 0.5, 0.6667, 0.0659], ["C", 0.5, 0.1667, 0.0659], ["C", 0.6667, 0.5, 0.0659], ["C", 0.8333, 0.8333, 0.0659], ["C", 0.6667, 1.0, 0.0659], ["C", 0.8333, 0.3333, 0.0659], ["C", 0.0, 0.6667, 0.0659], ["C", 0.0, 0.1667, 0.0659], ["Si", 0.1667, 0.5, 0.1056], ["Si", 0.3333, 0.8333, 0.1056], ["Si", 0.1667, 1.0, 0.1056], ["Si", 0.3333, 0.3333, 0.1056], ["Si", 0.5, 0.6667, 0.1056], ["Si", 0.5, 0.1667, 0.1056], ["Si", 0.6667, 0.5, 0.1056], ["Si", 0.8333, 0.8333, 0.1056], ["Si", 0.6667, 1.0, 0.1056], ["Si", 0.8333, 0.3333, 0.1056], ["Si", 0.0, 0.6667, 0.1056], ["Si", 0.0, 0.1667, 0.1056], ["C", 0.1667, 0.6667, 0.1188], ["C", 0.3333, 0.0, 0.1188], ["C", 0.1667, 0.1667, 0.1188], ["C", 0.3333, 0.5, 0.1188], ["C", 0.5, 0.8333, 0.1188], ["C", 0.5, 0.3333, 0.1188], ["C", 0.6667, 0.6667, 0.1188], ["C", 0.8333, 0.0, 0.1188], ["C", 0.6667, 0.1667, 0.1188], ["C", 0.8333, 0.5, 0.1188], ["C", 0.0, 0.8333, 0.1188], ["C", 0.0, 0.3333, 0.1188], ["Si", 0.1667, 0.6667, 0.1584], ["Si", 0.3333, 0.0, 0.1584], ["Si", 0.1667, 0.1667, 0.1584], ["Si", 0.3333, 0.5, 0.1584], ["Si", 0.5, 0.8333, 0.1584], ["Si", 0.5, 0.3333, 0.1584], ["Si", 0.6667, 0.6667, 0.1584], ["Si", 0.8333, 0.0, 0.1584], ["Si", 0.6667, 0.1667, 0.1584], ["Si", 0.8333, 0.5, 0.1584], ["Si", 0.0, 0.8333, 0.1584], ["Si", 0.0, 0.3333, 0.1584], ["C", 1.0, 0.5, 0.1715], ["C", 0.1667, 0.8333, 0.1715], ["C", 0.0, 0.0, 0.1715], ["C", 0.1667, 0.3333, 0.1715], ["C", 0.3333, 0.6667, 0.1715], ["C", 0.3333, 0.1667, 0.1715], ["C", 0.5, 0.5, 0.1715], ["C", 0.6667, 0.8333, 0.1715], ["C", 0.5, 1.0, 0.1715], ["C", 0.6667, 0.3333, 0.1715], ["C", 0.8333, 0.6667, 0.1715], ["C", 0.8333, 0.1667, 0.1715], ["Si", 1.0, 0.5, 0.2112], ["Si", 0.1667, 0.8333, 0.2112], ["Si", 0.0, 0.0, 0.2112], ["Si", 0.1667, 0.3333, 0.2112], ["Si", 0.3333, 0.6667, 0.2112], ["Si", 0.3333, 0.1667, 0.2112], ["Si", 0.5, 0.5, 0.2112], ["Si", 0.6667, 0.8333, 0.2112], ["Si", 0.5, 1.0, 0.2112], ["Si", 0.6667, 0.3333, 0.2112], ["Si", 0.8333, 0.6667, 0.2112], ["Si", 0.8333, 0.1667, 0.2112], ["C", 0.1667, 0.6667, 0.2244], ["C", 0.3333, 0.0, 0.2244], ["C", 0.1667, 0.1667, 0.2244], ["C", 0.3333, 0.5, 0.2244], ["C", 0.5, 0.8333, 0.2244], ["C", 0.5, 0.3333, 0.2244], ["C", 0.6667, 0.6667, 0.2244], ["C", 0.8333, 0.0, 0.2244], ["C", 0.6667, 0.1667, 0.2244], ["C", 0.8333, 0.5, 0.2244], ["C", 0.0, 0.8333, 0.2244], ["C", 0.0, 0.3333, 0.2244], ["H", 0.1667, 0.6667, 0.2468], ["H", 0.3333, 0.0, 0.2468], ["H", 0.1667, 0.1667, 0.2468], ["H", 0.3333, 0.5, 0.2468], ["H", 0.5, 0.8333, 0.2468], ["H", 0.5, 0.3333, 0.2468], ["H", 0.6667, 0.6667, 0.2468], ["H", 0.8333, 0.0, 0.2468], ["H", 0.6667, 0.1667, 0.2468], ["H", 0.8333, 0.5, 0.2468], ["H", 0.0, 0.8333, 0.2468], ["H", 0.0, 0.3333, 0.2468], ["O", 0.9086, 0.4077, 0.899], ["O", 0.779, 0.1562, 0.8526], ["O", 0.5263, 0.4499, 0.6834], ["Ti", 0.7812, 0.2182, 0.8883], ["Ti", 0.5514, 0.6248, 0.6878], ["O", 0.8103, 0.4594, 0.6999], ["O", 0.678, 0.3457, 0.9636], ["Ca", 0.298, 0.9894, 0.6398], ["O", 0.2213, 0.0153, 0.6878], ["O", 0.2506, 0.8558, 0.8914], ["O", 0.1506, 0.1977, 0.725], ["O", 0.3173, 0.8005, 0.7567], ["Ca", 0.6296, 0.6923, 0.7566], ["O", 0.5018, 0.7821, 0.9091], ["O", 0.3402, 0.1758, 0.9658], ["O", 0.3605, 0.6828, 0.609], ["O", 0.8224, 0.6595, 0.6089], ["O", 0.0003, 0.4983, 0.6095], ["O", 0.5064, 0.5274, 0.6096], ["Ti", 0.9457, 0.3971, 0.7111], ["O", 0.994, 0.0036, 0.9652], ["Ca", 0.1872, 0.549, 0.7783], ["Ca", 0.9458, 0.0611, 0.8693], ["O", 0.9932, 0.7324, 0.7321], ["O", 0.1864, 0.0409, 0.7717], ["Ti", 0.7844, 0.1111, 0.7551], ["Ca", 0.5681, 0.2501, 0.6974], ["O", 0.4245, 0.4661, 0.9114], ["O", 0.5143, 0.1904, 0.6528], ["Ca", 0.6196, 0.1442, 0.8207], ["Ca", 0.2412, 0.431, 0.7024], ["O", 0.7126, 0.7061, 0.8948], ["Ti", 0.9178, 0.6179, 0.7653], ["O", 0.489, 0.4937, 0.9647], ["Ca", 0.8494, 0.5161, 0.6379], ["O", 0.0144, 0.4958, 0.9648], ["Ti", 0.512, 0.6821, 0.6285], ["O", 0.1361, 0.296, 0.8753], ["Ca", 0.6529, 0.0103, 0.9397], ["O", 0.2395, 0.6049, 0.8295], ["O", 0.219, 0.5277, 0.9191], ["Ti", 0.1863, 0.9797, 0.8806], ["Ca", 0.7246, 0.9903, 0.6896], ["O", 0.2432, 0.3489, 0.7804], ["Ti", 0.3174, 0.3364, 0.8827], ["O", 0.0368, 0.4168, 0.6782], ["Ca", 0.393, 0.3357, 0.6407], ["O", 0.1936, 0.2593, 0.6677], ["O", 0.3262, 0.1628, 0.6093], ["Ca", 0.2374, 0.9409, 0.7326], ["O", 0.0553, 0.6816, 0.7906], ["O", 0.8335, 0.1702, 0.9657], ["O", 0.8278, 0.1969, 0.7203], ["Ca", 0.1279, 0.5106, 0.8747], ["O", 0.1718, 0.3485, 0.6104], ["O", 0.5009, 0.0051, 0.6098], ["O", 0.6858, 0.1712, 0.7764], ["Ti", 0.4564, 0.8293, 0.7332], ["Ca", 0.9764, 0.1845, 0.6384], ["Ca", 0.2951, 0.7758, 0.9365], ["O", 0.4655, 0.9563, 0.709], ["O", 0.4492, 0.6546, 0.7187], ["Ca", 0.8219, 0.8345, 0.9359], ["O", 0.8474, 0.1119, 0.9063], ["O", 0.7207, 0.6998, 0.7118], ["O", 0.8622, 0.433, 0.7576], ["O", 0.6464, 0.7696, 0.661], ["Ca", 0.0041, 0.3112, 0.9368], ["O", 0.3224, 0.1708, 0.8943], ["Ti", 0.4228, 0.737, 0.8233], ["O", 0.9258, 0.7092, 0.6688], ["Ca", 0.8676, 0.839, 0.6382], ["O", 0.5273, 0.2772, 0.7427], ["O", 0.19, 0.3506, 0.9654], ["O", 0.668, 0.8422, 0.9652], ["O", 0.5592, 0.3043, 0.8036], ["Ti", 0.6415, 0.1625, 0.6306], ["Ca", 0.5007, 0.3064, 0.9357], ["Ti", 0.6513, 0.3412, 0.7698], ["O", 0.4693, 0.9766, 0.9646], ["O", 0.9398, 0.1172, 0.7713], ["Ca", 0.8649, 0.5214, 0.9394], ["O", 0.6634, 0.828, 0.6081], ["Ca", 0.2112, 0.9059, 0.8075], ["O", 0.8337, 0.6747, 0.9641], ["Ti", 0.5375, 0.6584, 0.888], ["O", 0.141, 0.9879, 0.8451], ["O", 0.994, 0.0187, 0.6096], ["Ti", 0.1168, 0.1043, 0.6898], ["Ti", 0.3331, 0.5076, 0.946], ["O", 0.8084, 0.1656, 0.6076], ["O", 0.7245, 0.5624, 0.7735], ["O", 0.1613, 0.8239, 0.6103], ["Ca", 0.1674, 0.0097, 0.942], ["O", 0.1587, 0.8259, 0.9646], ["O", 0.4702, 0.6615, 0.7926], ["Ti", 0.8613, 0.6534, 0.7025], ["O", 0.7441, 0.1522, 0.6597], ["O", 0.4329, 0.4604, 0.8567], ["Ca", 0.4406, 0.4321, 0.8094], ["O", 0.0306, 0.95, 0.9006], ["Ti", 0.1369, 0.1766, 0.7639], ["Ca", 0.4792, 0.9243, 0.8763], ["O", 0.4289, 0.9174, 0.8253], ["O", 0.104, 0.4738, 0.7324], ["O", 0.3487, 0.6565, 0.9676], ["O", 0.6558, 0.9181, 0.7451], ["O", 0.5316, 0.7568, 0.8544], ["O", 0.6797, 0.333, 0.6093], ["Ca", 0.1755, 0.5261, 0.6373], ["O", 0.9347, 0.0112, 0.6752], ["O", 0.3871, 0.5748, 0.6604], ["O", 0.5985, 0.1391, 0.9009]]}, "structure_after_r2scan": {"lattice_angstrom": [[9.228, 5.328, 0.0], [-9.228, 5.328, 0.0], [0.0, 0.0, 47.693]], "sites_fractional": [["Si", 0.0, 0.498, 0.5754], ["Si", 0.1627, 0.8301, 0.5767], ["Si", 0.001, 0.0035, 0.5753], ["Si", 0.167, 0.3342, 0.5756], ["Si", 0.3367, 0.6696, 0.5734], ["Si", 0.3302, 0.1644, 0.5756], ["Si", 0.502, 0.5035, 0.573], ["Si", 0.6694, 0.835, 0.5727], ["Si", 0.4977, 0.9992, 0.5743], ["Si", 0.6674, 0.3331, 0.5745], ["Si", 0.8322, 0.6654, 0.5746], ["Si", 0.8297, 0.1667, 0.5739], ["C", 0.1673, 0.6659, 0.5623], ["C", 0.3307, 0.9977, 0.5622], ["C", 0.1674, 0.1686, 0.5618], ["C", 0.3337, 0.5011, 0.5615], ["C", 0.5017, 0.8355, 0.5611], ["C", 0.5, 0.334, 0.5625], ["C", 0.6677, 0.6676, 0.5605], ["C", 0.8339, 0.0019, 0.5612], ["C", 0.6634, 0.166, 0.561], ["C", 0.8339, 0.4993, 0.5617], ["C", 0.9991, 0.8339, 0.5622], ["C", 0.9994, 0.3323, 0.5618], ["Si", 0.1666, 0.6665, 0.5222], ["Si", 0.3323, 0.9993, 0.5223], ["Si", 0.1666, 0.1668, 0.5222], ["Si", 0.3328, 0.4997, 0.5217], ["Si", 0.5001, 0.8339, 0.5214], ["Si", 0.4999, 0.3333, 0.5221], ["Si", 0.6672, 0.6669, 0.5213], ["Si", 0.8337, 0.0004, 0.5217], ["Si", 0.6658, 0.1666, 0.5216], ["Si", 0.8336, 0.4997, 0.522], ["Si", 0.0002, 0.8337, 0.5224], ["Si", 0.9999, 0.333, 0.5221], ["C", 0.1667, 0.5, 0.5087], ["C", 0.3333, 0.8333, 0.5087], ["C", 0.1667, 1.0, 0.5087], ["C", 0.3333, 0.3333, 0.5087], ["C", 0.5, 0.6667, 0.5087], ["C", 0.5, 0.1667, 0.5087], ["C", 0.6667, 0.5, 0.5087], ["C", 0.8333, 0.8333, 0.5087], ["C", 0.6667, 1.0, 0.5087], ["C", 0.8333, 0.3333, 0.5087], ["C", 0.0, 0.6667, 0.5087], ["C", 0.0, 0.1667, 0.5087], ["Si", 0.1667, 0.5, 0.469], ["Si", 0.3333, 0.8333, 0.469], ["Si", 0.1667, 1.0, 0.469], ["Si", 0.3333, 0.3333, 0.469], ["Si", 0.5, 0.6667, 0.469], ["Si", 0.5, 0.1667, 0.469], ["Si", 0.6667, 0.5, 0.469], ["Si", 0.8333, 0.8333, 0.469], ["Si", 0.6667, 1.0, 0.469], ["Si", 0.8333, 0.3333, 0.469], ["Si", 0.0, 0.6667, 0.469], ["Si", 0.0, 0.1667, 0.469], ["C", 0.1667, 0.6667, 0.4558], ["C", 0.3333, 0.0, 0.4558], ["C", 0.1667, 0.1667, 0.4558], ["C", 0.3333, 0.5, 0.4558], ["C", 0.5, 0.8333, 0.4558], ["C", 0.5, 0.3333, 0.4558], ["C", 0.6667, 0.6667, 0.4558], ["C", 0.8333, 0.0, 0.4558], ["C", 0.6667, 0.1667, 0.4558], ["C", 0.8333, 0.5, 0.4558], ["C", 0.0, 0.8333, 0.4558], ["C", 0.0, 0.3333, 0.4558], ["Si", 0.1667, 0.6667, 0.4162], ["Si", 0.3333, 0.0, 0.4162], ["Si", 0.1667, 0.1667, 0.4162], ["Si", 0.3333, 0.5, 0.4162], ["Si", 0.5, 0.8333, 0.4162], ["Si", 0.5, 0.3333, 0.4162], ["Si", 0.6667, 0.6667, 0.4162], ["Si", 0.8333, 0.0, 0.4162], ["Si", 0.6667, 0.1667, 0.4162], ["Si", 0.8333, 0.5, 0.4162], ["Si", 0.0, 0.8333, 0.4162], ["Si", 0.0, 0.3333, 0.4162], ["C", 1.0, 0.5, 0.4031], ["C", 0.1667, 0.8333, 0.4031], ["C", 0.0, 0.0, 0.4031], ["C", 0.1667, 0.3333, 0.4031], ["C", 0.3333, 0.6667, 0.4031], ["C", 0.3333, 0.1667, 0.4031], ["C", 0.5, 0.5, 0.4031], ["C", 0.6667, 0.8333, 0.4031], ["C", 0.5, 1.0, 0.4031], ["C", 0.6667, 0.3333, 0.4031], ["C", 0.8333, 0.6667, 0.4031], ["C", 0.8333, 0.1667, 0.4031], ["Si", 1.0, 0.5, 0.3634], ["Si", 0.1667, 0.8333, 0.3634], ["Si", 0.0, 0.0, 0.3634], ["Si", 0.1667, 0.3333, 0.3634], ["Si", 0.3333, 0.6667, 0.3634], ["Si", 0.3333, 0.1667, 0.3634], ["Si", 0.5, 0.5, 0.3634], ["Si", 0.6667, 0.8333, 0.3634], ["Si", 0.5, 1.0, 0.3634], ["Si", 0.6667, 0.3333, 0.3634], ["Si", 0.8333, 0.6667, 0.3634], ["Si", 0.8333, 0.1667, 0.3634], ["C", 0.1667, 0.6667, 0.3502], ["C", 0.3333, 0.0, 0.3502], ["C", 0.1667, 0.1667, 0.3502], ["C", 0.3333, 0.5, 0.3502], ["C", 0.5, 0.8333, 0.3502], ["C", 0.5, 0.3333, 0.3502], ["C", 0.6667, 0.6667, 0.3502], ["C", 0.8333, 0.0, 0.3502], ["C", 0.6667, 0.1667, 0.3502], ["C", 0.8333, 0.5, 0.3502], ["C", 0.0, 0.8333, 0.3502], ["C", 0.0, 0.3333, 0.3502], ["H", 0.1667, 0.6667, 0.3278], ["H", 0.3333, 0.0, 0.3278], ["H", 0.1667, 0.1667, 0.3278], ["H", 0.3333, 0.5, 0.3278], ["H", 0.5, 0.8333, 0.3278], ["H", 0.5, 0.3333, 0.3278], ["H", 0.6667, 0.6667, 0.3278], ["H", 0.8333, 0.0, 0.3278], ["H", 0.6667, 0.1667, 0.3278], ["H", 0.8333, 0.5, 0.3278], ["H", 0.0, 0.8333, 0.3278], ["H", 0.0, 0.3333, 0.3278], ["Si", 0.0045, 0.4991, 0.999], ["Si", 0.1638, 0.8321, 0.9994], ["Si", 0.9952, 0.9996, 0.0001], ["Si", 0.1691, 0.3326, 0.0014], ["Si", 0.3365, 0.6653, 0.0025], ["Si", 0.335, 0.1682, 0.0004], ["Si", 0.502, 0.4996, 0.9998], ["Si", 0.6659, 0.8339, 0.9998], ["Si", 0.4917, 0.9967, 0.9989], ["Si", 0.6697, 0.3338, 0.9988], ["Si", 0.8337, 0.667, 0.999], ["Si", 0.8323, 0.1661, 0.9999], ["C", 0.1683, 0.6668, 0.0127], ["C", 0.3297, 0.9991, 0.0132], ["C", 0.1661, 0.1655, 0.013], ["C", 0.3352, 0.498, 0.0141], ["C", 0.4999, 0.8344, 0.0133], ["C", 0.503, 0.3345, 0.0127], ["C", 0.6668, 0.6664, 0.0125], ["C", 0.8313, 0.0, 0.0136], ["C", 0.6634, 0.1646, 0.0122], ["C", 0.8366, 0.5006, 0.0121], ["C", 0.9984, 0.8331, 0.0128], ["C", 0.0016, 0.3326, 0.0129], ["Si", 0.1666, 0.6668, 0.0526], ["Si", 0.3326, 0.9997, 0.0526], ["Si", 0.1662, 0.1661, 0.0528], ["Si", 0.3338, 0.4994, 0.0533], ["Si", 0.5003, 0.8341, 0.0528], ["Si", 0.501, 0.3337, 0.0525], ["Si", 0.6667, 0.6665, 0.0524], ["Si", 0.8328, 0.9998, 0.0528], ["Si", 0.6655, 0.166, 0.0521], ["Si", 0.834, 0.5001, 0.0521], ["Si", 0.9996, 0.8332, 0.0524], ["Si", 0.0001, 0.3331, 0.0527], ["C", 0.1667, 0.5, 0.0659], ["C", 0.3333, 0.8333, 0.0659], ["C", 0.1667, 1.0, 0.0659], ["C", 0.3333, 0.3333, 0.0659], ["C", 0.5, 0.6667, 0.0659], ["C", 0.5, 0.1667, 0.0659], ["C", 0.6667, 0.5, 0.0659], ["C", 0.8333, 0.8333, 0.0659], ["C", 0.6667, 1.0, 0.0659], ["C", 0.8333, 0.3333, 0.0659], ["C", 0.0, 0.6667, 0.0659], ["C", 0.0, 0.1667, 0.0659], ["Si", 0.1667, 0.5, 0.1056], ["Si", 0.3333, 0.8333, 0.1056], ["Si", 0.1667, 1.0, 0.1056], ["Si", 0.3333, 0.3333, 0.1056], ["Si", 0.5, 0.6667, 0.1056], ["Si", 0.5, 0.1667, 0.1056], ["Si", 0.6667, 0.5, 0.1056], ["Si", 0.8333, 0.8333, 0.1056], ["Si", 0.6667, 1.0, 0.1056], ["Si", 0.8333, 0.3333, 0.1056], ["Si", 0.0, 0.6667, 0.1056], ["Si", 0.0, 0.1667, 0.1056], ["C", 0.1667, 0.6667, 0.1188], ["C", 0.3333, 0.0, 0.1188], ["C", 0.1667, 0.1667, 0.1188], ["C", 0.3333, 0.5, 0.1188], ["C", 0.5, 0.8333, 0.1188], ["C", 0.5, 0.3333, 0.1188], ["C", 0.6667, 0.6667, 0.1188], ["C", 0.8333, 0.0, 0.1188], ["C", 0.6667, 0.1667, 0.1188], ["C", 0.8333, 0.5, 0.1188], ["C", 0.0, 0.8333, 0.1188], ["C", 0.0, 0.3333, 0.1188], ["Si", 0.1667, 0.6667, 0.1584], ["Si", 0.3333, 0.0, 0.1584], ["Si", 0.1667, 0.1667, 0.1584], ["Si", 0.3333, 0.5, 0.1584], ["Si", 0.5, 0.8333, 0.1584], ["Si", 0.5, 0.3333, 0.1584], ["Si", 0.6667, 0.6667, 0.1584], ["Si", 0.8333, 0.0, 0.1584], ["Si", 0.6667, 0.1667, 0.1584], ["Si", 0.8333, 0.5, 0.1584], ["Si", 0.0, 0.8333, 0.1584], ["Si", 0.0, 0.3333, 0.1584], ["C", 1.0, 0.5, 0.1715], ["C", 0.1667, 0.8333, 0.1715], ["C", 0.0, 0.0, 0.1715], ["C", 0.1667, 0.3333, 0.1715], ["C", 0.3333, 0.6667, 0.1715], ["C", 0.3333, 0.1667, 0.1715], ["C", 0.5, 0.5, 0.1715], ["C", 0.6667, 0.8333, 0.1715], ["C", 0.5, 1.0, 0.1715], ["C", 0.6667, 0.3333, 0.1715], ["C", 0.8333, 0.6667, 0.1715], ["C", 0.8333, 0.1667, 0.1715], ["Si", 1.0, 0.5, 0.2112], ["Si", 0.1667, 0.8333, 0.2112], ["Si", 0.0, 0.0, 0.2112], ["Si", 0.1667, 0.3333, 0.2112], ["Si", 0.3333, 0.6667, 0.2112], ["Si", 0.3333, 0.1667, 0.2112], ["Si", 0.5, 0.5, 0.2112], ["Si", 0.6667, 0.8333, 0.2112], ["Si", 0.5, 1.0, 0.2112], ["Si", 0.6667, 0.3333, 0.2112], ["Si", 0.8333, 0.6667, 0.2112], ["Si", 0.8333, 0.1667, 0.2112], ["C", 0.1667, 0.6667, 0.2244], ["C", 0.3333, 0.0, 0.2244], ["C", 0.1667, 0.1667, 0.2244], ["C", 0.3333, 0.5, 0.2244], ["C", 0.5, 0.8333, 0.2244], ["C", 0.5, 0.3333, 0.2244], ["C", 0.6667, 0.6667, 0.2244], ["C", 0.8333, 0.0, 0.2244], ["C", 0.6667, 0.1667, 0.2244], ["C", 0.8333, 0.5, 0.2244], ["C", 0.0, 0.8333, 0.2244], ["C", 0.0, 0.3333, 0.2244], ["H", 0.1667, 0.6667, 0.2468], ["H", 0.3333, 0.0, 0.2468], ["H", 0.1667, 0.1667, 0.2468], ["H", 0.3333, 0.5, 0.2468], ["H", 0.5, 0.8333, 0.2468], ["H", 0.5, 0.3333, 0.2468], ["H", 0.6667, 0.6667, 0.2468], ["H", 0.8333, 0.0, 0.2468], ["H", 0.6667, 0.1667, 0.2468], ["H", 0.8333, 0.5, 0.2468], ["H", 0.0, 0.8333, 0.2468], ["H", 0.0, 0.3333, 0.2468], ["O", 0.9057, 0.3932, 0.8969], ["O", 0.725, 0.1042, 0.8549], ["O", 0.62, 0.4934, 0.6773], ["Ti", 0.7718, 0.2021, 0.8887], ["Ti", 0.5661, 0.6251, 0.6853], ["O", 0.8215, 0.4273, 0.6961], ["O", 0.6773, 0.3414, 0.9643], ["Ca", 0.2989, 0.9853, 0.6389], ["O", 0.2053, 0.9671, 0.6901], ["O", 0.2436, 0.8389, 0.8909], ["O", 0.1386, 0.1719, 0.7236], ["O", 0.3042, 0.7681, 0.7493], ["Ca", 0.6126, 0.6665, 0.7563], ["O", 0.5006, 0.7991, 0.912], ["O", 0.3381, 0.1753, 0.9663], ["O", 0.3633, 0.6795, 0.609], ["O", 0.8183, 0.6536, 0.6085], ["O", 0.0001, 0.4945, 0.6097], ["O", 0.5079, 0.524, 0.6085], ["Ti", 0.9448, 0.3577, 0.7041], ["O", 0.9878, 0.0009, 0.9658], ["Ca", 0.1568, 0.5246, 0.7737], ["Ca", 0.9048, 0.9988, 0.8736], ["O", 0.9465, 0.6817, 0.7304], ["O", 0.175, 0.0225, 0.7712], ["Ti", 0.7744, 0.0813, 0.7541], ["Ca", 0.5942, 0.1868, 0.6961], ["O", 0.4376, 0.4719, 0.9079], ["O", 0.5164, 0.1765, 0.6536], ["Ca", 0.5996, 0.1088, 0.8182], ["Ca", 0.2468, 0.4076, 0.7006], ["O", 0.715, 0.7615, 0.8897], ["Ti", 0.8965, 0.5961, 0.7654], ["O", 0.4903, 0.4958, 0.9647], ["Ca", 0.8426, 0.508, 0.6362], ["O", 0.0156, 0.4954, 0.9647], ["Ti", 0.515, 0.6769, 0.6272], ["O", 0.1316, 0.2789, 0.8788], ["Ca", 0.6525, 0.0068, 0.9415], ["O", 0.2005, 0.5717, 0.8235], ["O", 0.2273, 0.5261, 0.9186], ["Ti", 0.1712, 0.9565, 0.8825], ["Ca", 0.739, 0.9737, 0.6877], ["O", 0.2333, 0.3318, 0.7768], ["Ti", 0.3127, 0.3132, 0.8828], ["O", 0.0502, 0.3727, 0.6734], ["Ca", 0.4375, 0.3357, 0.6399], ["O", 0.244, 0.2398, 0.6692], ["O", 0.3299, 0.1616, 0.6094], ["Ca", 0.1788, 0.876, 0.7346], ["O", 0.0549, 0.6975, 0.7856], ["O", 0.835, 0.171, 0.966], ["O", 0.8145, 0.1678, 0.7194], ["Ca", 0.1335, 0.4965, 0.8751], ["O", 0.171, 0.3467, 0.6098], ["O", 0.5014, 0.9995, 0.6098], ["O", 0.6805, 0.1453, 0.7751], ["Ti", 0.4542, 0.802, 0.7284], ["Ca", 0.988, 0.1817, 0.6369], ["Ca", 0.2859, 0.7672, 0.9377], ["O", 0.4948, 0.9273, 0.7015], ["O", 0.4448, 0.6244, 0.7178], ["Ca", 0.8193, 0.8268, 0.9382], ["O", 0.8406, 0.1015, 0.9073], ["O", 0.7214, 0.7087, 0.7114], ["O", 0.8655, 0.4165, 0.7642], ["O", 0.6504, 0.7719, 0.6597], ["Ca", 0.0047, 0.3063, 0.9368], ["O", 0.3041, 0.1435, 0.898], ["Ti", 0.3862, 0.6998, 0.8232], ["O", 0.9202, 0.693, 0.6693], ["Ca", 0.8768, 0.8337, 0.6371], ["O", 0.5504, 0.2669, 0.7373], ["O", 0.1884, 0.3458, 0.9655], ["O", 0.6649, 0.8371, 0.9658], ["O", 0.5329, 0.2591, 0.7993], ["Ti", 0.6455, 0.1542, 0.63], ["Ca", 0.5014, 0.2509, 0.935], ["Ti", 0.6465, 0.3145, 0.7682], ["O", 0.4694, 0.9837, 0.9647], ["O", 0.9294, 0.0898, 0.7707], ["Ca", 0.8598, 0.5122, 0.9402], ["O", 0.6647, 0.8234, 0.6077], ["Ca", 0.1967, 0.8996, 0.8094], ["O", 0.8329, 0.668, 0.9645], ["Ti", 0.5266, 0.6699, 0.8928], ["O", 0.1158, 0.9608, 0.8475], ["O", 0.9957, 0.014, 0.6091], ["Ti", 0.13, 0.083, 0.6888], ["Ti", 0.3358, 0.5014, 0.9469], ["O", 0.8109, 0.1643, 0.6081], ["O", 0.7003, 0.5306, 0.7735], ["O", 0.1568, 0.8205, 0.6105], ["Ca", 0.162, 0.0107, 0.9434], ["O", 0.1581, 0.828, 0.965], ["O", 0.4653, 0.6415, 0.7954], ["Ti", 0.8196, 0.6068, 0.6982], ["O", 0.7427, 0.1456, 0.6612], ["O", 0.4012, 0.3643, 0.8509], ["Ca", 0.4299, 0.4007, 0.8061], ["O", 0.0167, 0.9171, 0.9036], ["Ti", 0.1259, 0.156, 0.7622], ["Ca", 0.4729, 0.9223, 0.8761], ["O", 0.4065, 0.8865, 0.8248], ["O", 0.0902, 0.4454, 0.7277], ["O", 0.3456, 0.6506, 0.9677], ["O", 0.6401, 0.8894, 0.7465], ["O", 0.4428, 0.6895, 0.8596], ["O", 0.6699, 0.325, 0.6098], ["Ca", 0.1791, 0.5219, 0.6359], ["O", 0.953, 0.0118, 0.6724], ["O", 0.3979, 0.5545, 0.6603], ["O", 0.5965, 0.1377, 0.9044]]}, "definitions": "The barrier for holes is the channel's valence edge less the insulator's, and that for electrons is the insulator's conduction edge less the channel's. By our own rule, the glass's valence edge passes over one filled level for every 20 anions, which in oxides usually puts it 0.2 to 0.7 eV under the highest, and with nitrogen can put it further. Its conduction edge passes over up to as many empty levels that are spread over fewer than ten atoms.", "run_times": ["r²SCAN and HSE06 on the channel's crystal (8 atoms): 8 s on 16 vCPUs (Intel Xeon).", "melt, quench and vibrations of the glass with PET-MAD, 6 runs (108 atoms): 1,828 to 1,943 s each on 4 vCPUs (AMD EPYC).", "r²SCAN relaxation of the glass in the DFT code, 6 runs (108 atoms): 170 to 753 s each on 16 vCPUs (AMD EPYC, Intel Xeon).", "levels of the glass in the DFT code, once with HSE06 and twice with dielectric-dependent PBE0, 6 runs (108 atoms): 351 to 775 s each on 16 vCPUs (AMD EPYC, Intel Xeon).", "melt and quench of the insulator on the channel with PET-MAD, 10 runs (281 atoms): 707 to 1,510 s each on 16 vCPUs (AMD EPYC, Intel Xeon).", "r²SCAN relaxation of the stack in the DFT code, 10 runs (377 atoms): 262 to 895 s each on 16 vCPUs (AMD EPYC, Intel Xeon)."]}